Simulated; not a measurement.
{"formula": "Ca4Si2O7F2", "space_group": "P2_1/c", "property": "point defect", "of": {"defect": "F vacancy", "site": ["F", "4e", 0.4274, 0.505, 0.6003]}, "method": {"name": "DD-RSH-CAM supercell at one k-point, with the atoms held where r²SCAN left them after a search in PBEsol, and corrected for its size", "program": "VASP 6.6.1, with our DFT code for the band gap and the permittivities, and pydefect 0.10.1 for the correction", "known_error": "Seven anion vacancies' levels were 0.2 eV from measured ones on average."}, "notes": ["In our tests on nine oxides of Zn, Cd or main-group metals, DD-RSH-CAM's gap was always wider than the measured one, by 0.7 eV on average. So this gap may be too wide, and levels may lie nearer one edge or both than is given.", "The remaining notes are on the crystal's structure and ground state.", "The gap in r²SCAN is typically 20 to 30% too narrow, by our tests."], "caution": "Some of these results are doubtful; see the notes after them.", "structure": {"cell": {"a": 7.524, "b": 10.527, "c": 10.88, "beta": 109.5}, "sites": [["Ca", "4e", 0.0296, 0.0847, 0.3159], ["Ca", "4e", 0.1639, 0.6326, 0.586], ["Ca", "4e", 0.3298, 0.1351, 0.9239], ["Ca", "4e", 0.4703, 0.5964, 0.2007], ["Si", "4e", 0.227, 0.194, 0.6326], ["Si", "4e", 0.3477, 0.6918, 0.8778], ["O", "4e", 0.0887, 0.2358, 0.4904], ["O", "4e", 0.2184, 0.0467, 0.67], ["O", "4e", 0.2291, 0.2187, 0.2559], ["O", "4e", 0.2209, 0.7195, 0.2599], ["O", "4e", 0.3024, 0.5447, 0.8374], ["O", "4e", 0.3612, 0.7324, 0.0242], ["O", "4e", 0.4363, 0.2292, 0.6209], ["F", "4e", 0.0748, -0.0005, 0.8968], ["F", "4e", 0.4274, 0.505, 0.6003]], "relaxed_in": "r²SCAN", "starting_structure": "a measured one from the Crystallography Open Database"}, "values": {"host_band_gap_eV": 8.92, "stable_charges": [1, 0, -1], "further_charges_may_be_stable": true, "transition_levels": [{"charges": "+1/0", "above_valence_band_eV": 6.44, "below_conduction_band_eV": 2.48}, {"charges": "0/-1", "above_valence_band_eV": 7.68, "below_conduction_band_eV": 1.24}]}, "ground_state": {"method": "r²SCAN", "program": "our DFT code", "energy_above_hull_meV_per_atom": 0, "magnetic_order": "none"}, "notes_on_the_results": {"notes": ["Charges from +1 to −1 were calculated, in a supercell of 120 atoms whose images lie 11.0 Å apart. There, at one mean-value k-point, away from Γ, VASP relaxed seven defect structures with PBEsol, and then, with r²SCAN, the best at each charge that the defect held. A relaxation stops, often at its first step in the second functional, once it is predicted to gain under 4 meV more in the first or 8 meV in the second, and that gain is counted. One that runs out of steps may have up to 50 meV left. The size correction (after Kumagai and Oba) uses a static permittivity of 7.8 to 9.0 by axis. Of two sites it is on the one that is lowest at a charge of +1, by 0.07 eV in PBEsol. Its other charges were started only there, and on another site its levels may differ.", "VASP then ran DD-RSH-CAM on three of the defect's structures and on the perfect cell, with the atoms held. Those are the states that were stable in r²SCAN or might become so, and the hybrid hasn't tested any other charge. The valence-band top is the perfect cell's highest level, moved by r²SCAN's step from its k-point to the true top, and the gap of 8.9 eV is DD-RSH-CAM's by our DFT code. DD-RSH-CAM's share of exact exchange falls from 100% at short range to 38% at long range, which is the inverse of the crystal's electronic permittivity, and is half way between at 0.3 Å.", "As the Fermi level rises through the gap, the defect's charge goes from +1 to 0, then −1. (+1/0) lies 6.44 eV above the valence-band top and 2.48 eV below the conduction-band bottom. (0/−1) lies 7.68 eV above the valence-band top and 1.24 eV below the conduction-band bottom.", "Counting from the valence-band top, the study from r²SCAN's energies, in HSE06's gap of 6.5 eV, has (+1/0) at 4.63 eV; (0/−1) at 5.90 eV. That puts (+1/0) 1.82 eV and (0/−1) 0.55 eV below HSE06's conduction-band bottom.", "At a charge of +1, its 4 nearest Ca (at first 2.30 to 2.37 Å away) move about 0.15 Å outwards, and its nearest F (at first 2.75 Å away) moves about 0.25 Å inwards. At a charge of 0, with one unpaired electron and 63% of the atoms' spin on four Ca, its 4 nearest Ca (at first 2.30 to 2.37 Å away) move by under 0.05 Å on average, and its nearest F (at first 2.75 Å away) moves about 0.05 Å inwards. At a charge of −1, its 4 nearest Ca (at first 2.30 to 2.37 Å away) move about 0.05 Å inwards, and its nearest F (at first 2.75 Å away) moves about 0.1 Å outwards.", "The study in r²SCAN has these doubts, which the hybrid hasn't tested. With the Fermi level at the conduction-band bottom, O on F's site and a distant vacancy of O together cost 1.0 eV less, so there this vacancy may turn into such a pair."]}, "run_times": {"this_property": ["Our DFT code, r²SCAN DFPT permittivity and Born charges with their ground state (60 atoms, 20 k-points, further k-points of its own for the field's response): 63 s on 16 vCPUs (AMD EPYC).", "Our DFT code, RPA@r²SCAN dielectric matrix at one q-point with its ground state (60 atoms, 1 k-point, 3,388 empty bands, 100 eV screening cutoff): 3.4 min on 16 vCPUs (AMD EPYC).", "Our DFT code, DD-RSH-CAM single point (60 atoms, 6 k-points): 2.7 min on 32 vCPUs (AMD EPYC).", "Our DFT code, DD-RSH-CAM's screened stand-in single point with band energies (60 atoms, 6 k-points, bands at 1 k-point): 3.6 min on 32 vCPUs (AMD EPYC).", "Our DFT code, r²SCAN single point (60 atoms, 20 k-points): 13 s on 16 vCPUs (AMD EPYC).", "Our DFT code, HSE06 single point with band energies (60 atoms, 6 k-points, bands at 1 k-point): 3.2 min on 32 vCPUs (AMD EPYC).", "Our DFT code, r²SCAN single point with band energies (60 atoms, 24 k-points, bands at 4 k-points): 23 s on 16 vCPUs (AMD EPYC).", "Our DFT code, r²SCAN DFPT Γ-point phonons, permittivity and Born charges with their ground state (60 atoms, 20 k-points, further k-points of its own for the field's response): 6.3 min on 16 vCPUs (AMD EPYC).", "pydefect, finite-size charge corrections, 8 runs: 2 to 3 s each on 4 vCPUs, summing to 22 s.", "Its runs, timed or not, include those on the perfect crystal, and the semilocal search for the defect's structures."]}}